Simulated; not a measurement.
{"formula": "Ca5PdAu4", "space_group": "P4/mmm", "property": "relaxed structure and formation energy", "method": {"name": "r²SCAN", "program": "dft", "known_error": "On alloys and other crystals with few anions or none in our tests, it missed measured formation enthalpies by 0.05 eV per atom and volumes by 1.5% on average. Its competing phases and elements may have used any of our builds. Put on one zero, their energies agreed within 0.13 meV per atom in nine of ten, but about one magnetic run in fifty ended in another state."}, "notes": ["A learned potential took the relaxation's first steps, and DFT finished it. No distortion of lower symmetry was looked for, except any that an order of spins or orbitals brings, so the crystal may be unstable against one.", "The values with spin–orbit coupling rest on a further run, with no atom moved. All the others leave it out.", "The hull is built from a list of measured and predicted phases of these elements, in the same method. Most of those were relaxed by a learned potential and then loosely by DFT, which in a few left the potential's cell as it was.", "In our tests the cohesive energies of 22 transition metals missed by 0.4 eV per atom on average, and a compound carries its elements' errors in proportion.", "The states at the Fermi level are averaged over about 0.1 eV.", "A label such as Ca1 counts that element's sites, in the structure's order.", "The formation energy is relative to fcc Ca, fcc Pd (ferromagnetic in r²SCAN, unlike the real metal; the moments lower that metal by about 10 meV per Pd atom) and fcc Au.", "Our list of phases has no other structure of this formula, so none was compared."], "values": {"formation_energy_eV_per_atom": -0.788, "energy_above_hull_meV_per_atom": 38, "cohesive_energy_eV_per_atom": 3.61, "band_gap_eV": 0.0, "states_at_fermi_level_per_eV_per_atom": 0.55, "unenhanced_sommerfeld_coefficient_mJ_per_K2_per_mol_of_atoms": 1.28, "density_g_per_cm3": 7.88, "volume_Å3_per_atom": 23.08, "magnetic_order": "none", "formation_energy_with_spin_orbit_eV_per_atom": -0.79, "band_gap_with_spin_orbit_eV": 0.0, "states_at_fermi_level_with_spin_orbit_per_eV_per_atom": 0.49, "dimensions_of_bonding": 3, "is_polar": false, "nearest_neighbours_Å": {"Ca–Pd": 3.06, "Ca–Au": 3.1}, "neighbours": {"Ca1": "8 Au at 3.12 Å and 6 Ca at 3.60 Å", "Ca2": "8 Au (4 at 3.12 and 4 at 3.13 Å) and 6 Ca (1 at 3.59 and 5 at 3.60 Å)", "Ca3": "4 Pd at 3.06 Å, 4 Au at 3.10 Å and 6 Ca (1 at 3.40, 1 at 3.59 and 4 at 3.60 Å)", "Pd": "8 Ca at 3.06 Å, 2 Au at 3.47 Å and 4 Pd at 3.60 Å", "Au1": "8 Ca at 3.12 Å and 6 Au (1 at 3.59, 4 at 3.60 and 1 at 3.63 Å)", "Au2": "8 Ca (4 at 3.10 and 4 at 3.13 Å), 1 Pd at 3.47 Å and 5 Au (4 at 3.60 and 1 at 3.63 Å)"}, "lowest_mixture_of_other_formulas": [{"formula": "CaAu", "space_group": "P2_1/m", "share_of_atoms": 0.6, "formation_energy_eV_per_atom": -0.853, "structure_is_by_analogy": true}, {"formula": "Ca2PdAu", "space_group": "P2_1/m", "share_of_atoms": 0.4, "formation_energy_eV_per_atom": -0.785, "structure_is_from": "Alexandria"}], "energy_above_that_mixture_meV_per_atom": 38}, "structure": {"cell": {"a": 3.601, "c": 17.795}, "sites": [["Ca", "1a", 0, 0, 0], ["Ca", "2g", 0, 0, 0.2025], ["Ca", "2g", 0, 0, 0.4044], ["Pd", "1d", 0.5, 0.5, 0.5], ["Au", "2h", 0.5, 0.5, 0.1008], ["Au", "2h", 0.5, 0.5, 0.3047]], "relaxed_in": "r²SCAN", "before_relaxation": {"source": "a calculated one from the Alexandria database", "space_group": "P4/mmm", "cell": {"a": 3.623, "c": 18.054}, "sites": [["Ca", "1a", 0, 0, 0], ["Ca", "2g", 0, 0, 0.2023], ["Ca", "2g", 0, 0, 0.4048], ["Pd", "1d", 0.5, 0.5, 0.5], ["Au", "2h", 0.5, 0.5, 0.1014], ["Au", "2h", 0.5, 0.5, 0.3045]]}}, "notes_on_the_results": {"notes": ["The relaxed crystal is itself among the listed phases, one from Alexandria.", "No lower state came from starting with parallel or opposed spins."]}, "run_times": {"relaxation_and_ground_state": ["The learned potential PET-MAD, first guess at the structure, which DFT may not use (10 atoms): 12 s on 4 vCPUs (AMD EPYC).", "r²SCAN single point, 9 runs (10 atoms): from 10 s (162 k-points, light settings) to 20 s (392 k-points) on 4 vCPUs (AMD EPYC), summing to 2.2 min.", "r²SCAN single point, 4 runs (20 atoms, spin-polarised, light settings): from 11 s (81 k-points) to 22 s (72 k-points) on 16 vCPUs (AMD EPYC), summing to 62 s.", "r²SCAN relaxation, 2 runs (10 atoms, 4 steps): 10 s (256 k-points) and 11 s (392 k-points) on 16 vCPUs (AMD EPYC).", "r²SCAN single point with band energies (10 atoms, 256 k-points, bands at 124 k-points): 11 s on 16 vCPUs (AMD EPYC).", "r²SCAN single point with density of states (10 atoms, 98 k-points, 784-point k-mesh for the density of states): 23 s on 4 vCPUs (AMD EPYC).", "r²SCAN+SOC single point with density of states (10 atoms, 98 k-points, 784-point k-mesh for the density of states): 34 s on 16 vCPUs (AMD EPYC).", "Together these used 45 vCPU-minutes."]}}